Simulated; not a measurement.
{"material": "amorphous SiO₂/largely crystalline HfO₂ with an oxide layer of 75% Mg and 25% B", "family": "dipole layers between amorphous silica and largely crystalline hafnia", "design": {"dopant": "Mg", "codopant": "B", "share": 25}, "added_cations_1e14_per_cm2": {"B": 1.81, "Mg": 5.44}, "method": "Learned potentials made this structure. NEP89 quenched the two films, and PET-MAD relaxed them, and then, with every mass set to 25 u, melted the middle of the stack at 5000 K, held it at 3200 K for 4.5 ps, cooled it to 1400 K in 9 ps and then to 100 K, and relaxed it. r²SCAN at 500 eV (PAW, Γ point, dipole correction) then relaxed it for up to 12 steps, towards 0.12 eV/Å. Atoms tagged 0 stayed where the potentials put them, and those tagged 2 moved as one body. The undoped stacks' and crystalline oxides' values were calculated beforehand in the DFT code, with the same PAW files. A threshold shift is the vacuum step of a blank, which is the same stack with a layer of HfO₂, less this stack's.", "check_against_measurements": "This method missed its check: for six elements, differences between mean shifts were 0.32 V off, where 0.25 was allowed and predicting no change gives 0.44. That supports a large change's direction, and not its size. The other quantities are unchecked.", "limits": "There is no silicon channel, gate metal or fixed charge, and the layer was put at the interface by hand. The potentials have no explicit long-range electrostatics. PET-MAD's energies favour large dipoles more than r²SCAN's do, so it probably exaggerates differences between layers. The slab's free faces can set its gap. The melt's height is fixed by an assumed volume for each oxide, which the added thickness mostly repeats.", "note": "This is one small glass. Its step scatters from glass to glass by 0.6 to 1.2 V, depending on the layer, so only the mean of many is a prediction. A state's shares are as the DFT code divides it among the atoms, and another division would give other shares.", "zero_of_the_shifts": "The blank only adds HfO₂ to HfO₂, which should shift nothing, yet its vacuum step lies 0.26 ± 0.05 V from that of the stack with no layer, for an unknown cause. So the zero of these shifts is unsure by about that much, and those from the blank were mostly more negative than the measured ones. This layer's mean shift is negative from the blank and positive from the stack with no layer, so the calculation doesn't show which way it moves a threshold.", "threshold_shift_of_all_cells_V": {"mean": -0.248, "standard_error": 0.075, "cells": 127, "mean_from_the_stack_with_no_layer": 0.017}, "r2SCAN": {"vacuum_step_hafnia_less_silica_eV": 0.326, "slab_gap_eV": 4.007, "highest_filled_state_shares": {"O": 0.94, "Si": 0.0, "Hf": 0.06, "B": 0.0, "Mg": 0.0}, "lowest_empty_state_shares": {"O": 0.65, "Si": 0.2, "Hf": 0.1, "B": 0.02, "Mg": 0.03}, "threshold_shift_V": -0.78, "largest_force_left_eV_per_angstrom": 0.105, "dopants": {"B": {"effective_coordination_number": 2.47, "oxygen_bond_angstrom": 1.314, "share_of_its_oxygens_on_Si": 0.2, "share_of_its_oxygens_on_Hf": 0.6}, "Mg": {"effective_coordination_number": 4.42, "oxygen_bond_angstrom": 2.074, "share_of_its_oxygens_on_Si": 0.29, "share_of_its_oxygens_on_Hf": 0.71}}, "Si_O_Si_bridges": 43, "oxygens_on_one_Si": 10, "O_O_bonds": 0}, "structure_from_the_learned_potentials": {"cell_angstrom": [10.5, 10.5, 29.0], "elements": "O O Si Si Si O O O Si O O Si O O Si O Si O Si Si O O O O O Si O Si O O O O Si O Si Si O O Si O O O O Si O O O O O O Si O O Si O O O O O O Si O Si O Si Si O O O Si Si O O O O O O O Hf O O Hf O Hf O Hf Hf O Hf O Hf Hf O O Hf O O O Hf O O O O O O Hf O O Hf O O Hf O O Hf O Hf O Hf O Hf Hf Hf O Hf O Hf O O O Hf O O O O O O O O O Hf O O Hf B O O Mg O B Mg O O Mg Mg Mg O O O O Mg", "tags": "11100011100110011011101000011110000000100010011110101111001111101011100022111121112122111221121122212221122111211111211112212211121212112211111211111111111111111", "positions_angstrom": [[7.279, 8.896, 10.271], [9.388, 10.075, 11.357], [10.028, 5.941, 10.554], [5.177, 0.056, 7.202], [10.236, 8.836, 7.588], [8.065, 0.122, 8.901], [1.519, 2.646, 10.54], [3.021, 0.53, 10.757], [9.796, 0.41, 12.682], [1.141, 4.42, 7.982], [4.697, 5.555, 6.021], [0.509, 3.18, 11.728], [0.43, 10.26, 13.602], [2.021, 5.082, 5.617], [1.091, 3.98, 6.415], [1.272, 3.661, 13.093], [9.455, 6.818, 13.522], [6.965, 6.523, 7.165], [8.782, 9.624, 9.957], [4.577, 4.072, 9.536], [0.931, 6.211, 9.725], [5.476, 10.496, 8.765], [8.721, 6.515, 9.669], [4.266, 1.364, 6.803], [8.49, 2.088, 7.172], [3.159, 6.142, 6.147], [2.283, 10.496, 5.831], [5.816, 9.613, 10.094], [10.107, 4.357, 11.03], [3.917, 2.608, 9.297], [8.627, 5.422, 13.929], [9.384, 10.019, 6.792], [2.674, 8.983, 6.345], [4.204, 9.258, 6.923], [2.622, 1.268, 6.815], [8.585, 3.684, 6.828], [8.774, 4.814, 8.009], [2.877, 6.382, 7.734], [2.612, 1.739, 9.758], [6.706, 0.15, 6.596], [2.934, 7.616, 5.463], [1.292, 8.655, 7.177], [1.748, 1.996, 15.2], [8.154, 0.487, 7.323], [1.854, 2.555, 6.237], [7.836, 4.493, 16.371], [3.258, 4.99, 9.787], [10.28, 0.446, 17.473], [5.514, 3.979, 10.828], [9.471, 7.399, 7.395], [5.355, 3.308, 12.286], [7.084, 4.106, 6.238], [7.966, 2.834, 14.536], [1.349, 3.498, 14.762], [5.453, 10.45, 11.443], [4.16, 2.203, 12.354], [10.009, 3.853, 5.982], [5.543, 4.683, 8.385], [5.824, 7.339, 14.369], [0.197, 7.05, 14.479], [8.703, 4.204, 14.994], [6.128, 0.536, 14.425], [4.048, 0.618, 12.022], [2.164, 1.002, 8.375], [7.254, 1.577, 13.798], [2.068, 5.464, 8.798], [10.062, 1.935, 12.178], [3.502, 10.346, 13.307], [9.918, 6.768, 11.944], [8.352, 6.4, 8.027], [6.032, 5.204, 6.911], [10.206, 9.215, 9.168], [9.415, 3.355, 21.892], [1.909, 10.216, 21.273], [7.194, 3.074, 18.567], [4.857, 3.937, 18.513], [7.599, 9.126, 16.4], [2.392, 10.296, 18.041], [3.351, 8.616, 21.722], [10.424, 8.608, 19.066], [7.622, 4.796, 20.034], [8.779, 1.676, 18.12], [9.993, 8.7, 23.537], [5.89, 3.678, 20.369], [1.94, 1.621, 23.198], [3.12, 1.579, 21.535], [6.933, 8.926, 14.544], [5.072, 5.714, 20.675], [6.046, 3.229, 16.959], [4.169, 3.398, 21.688], [8.726, 1.437, 21.688], [0.755, 10.464, 19.368], [8.412, 8.07, 13.665], [6.85, 4.772, 22.433], [5.927, 0.125, 20.616], [2.267, 3.408, 17.804], [9.806, 7.05, 21.651], [7.252, 7.762, 23.463], [5.977, 6.636, 22.512], [2.993, 7.446, 13.829], [9.92, 10.191, 21.397], [1.544, 3.572, 21.399], [2.02, 8.667, 23.352], [6.858, 2.055, 21.141], [5.315, 9.26, 18.849], [0.666, 6.942, 23.112], [1.763, 6.831, 21.413], [9.846, 1.589, 19.895], [5.92, 7.257, 19.498], [2.405, 5.155, 19.612], [1.932, 5.047, 23.421], [4.448, 5.965, 14.506], [4.882, 4.755, 16.099], [9.87, 3.415, 18.039], [6.24, 10.428, 17.302], [4.517, 6.748, 18.219], [8.759, 5.259, 21.653], [7.487, 6.912, 18.338], [1.005, 3.525, 19.353], [9.87, 6.41, 17.426], [0.992, 6.904, 19.446], [3.063, 5.192, 21.713], [0.551, 3.404, 23.093], [7.436, 0.216, 19.025], [8.422, 8.559, 22.058], [9.935, 1.439, 23.38], [3.45, 8.525, 17.706], [10.206, 5.25, 19.831], [2.23, 9.081, 15.506], [7.419, 10.352, 22.056], [3.367, 5.128, 17.565], [9.956, 5.23, 23.433], [10.299, 3.956, 15.287], [5.436, 8.407, 21.275], [7.458, 7.088, 21.019], [2.809, 8.24, 19.739], [3.981, 6.783, 22.773], [4.347, 0.04, 21.96], [5.03, 4.491, 13.309], [7.388, 1.494, 16.647], [8.616, 5.084, 18.275], [1.972, 1.726, 19.77], [4.674, 1.509, 19.83], [0.727, 10.289, 22.986], [2.859, 7.936, 15.094], [2.43, 8.336, 11.274], [2.231, 4.769, 15.394], [0.727, 6.093, 16.043], [4.803, 1.575, 16.818], [3.507, 8.35, 10.678], [3.356, 1.694, 18.27], [1.915, 6.776, 17.667], [4.665, 8.366, 10.095], [4.124, 0.455, 15.117], [0.949, 0.247, 15.713], [1.93, 9.019, 13.132], [6.663, 2.375, 12.522], [3.531, 7.15, 16.014], [8.385, 0.436, 13.541], [4.789, 9.464, 16.291], [8.911, 8.128, 17.685]]}, "structure_after_r2SCAN": {"cell_angstrom": [10.5, 10.5, 29.0], "elements": "O O Si Si Si O O O Si O O Si O O Si O Si O Si Si O O O O O Si O Si O O O O Si O Si Si O O Si O O O O Si O O O O O O Si O O Si O O O O O O Si O Si O Si Si O O O Si Si O O O O O O O Hf O O Hf O Hf O Hf Hf O Hf O Hf Hf O O Hf O O O Hf O O O O O O Hf O O Hf O O Hf O O Hf O Hf O Hf O Hf Hf Hf O Hf O Hf O O O Hf O O O O O O O O O Hf O O Hf B O O Mg O B Mg O O Mg Mg Mg O O O O Mg", "tags": "11100011100110011011101000011110000000100010011110101111001111101011100022111121112122111221121122212221122111211111211112212211121212112211111211111111111111111", "positions_angstrom": [[7.35, 8.999, 10.393], [9.524, 10.306, 11.309], [10.065, 6.077, 10.487], [5.177, 0.056, 7.202], [10.236, 8.836, 7.588], [8.065, 0.122, 8.901], [1.532, 2.761, 10.41], [3.078, 0.681, 10.799], [9.977, 0.617, 12.649], [1.141, 4.42, 7.982], [4.697, 5.555, 6.021], [0.65, 3.358, 11.666], [0.626, 10.502, 13.56], [2.021, 5.082, 5.617], [1.091, 3.98, 6.415], [1.568, 3.844, 12.913], [9.73, 7.184, 13.352], [6.965, 6.523, 7.165], [8.844, 9.708, 9.998], [4.568, 4.109, 9.524], [0.944, 6.31, 9.624], [5.476, 10.496, 8.765], [8.695, 6.54, 9.646], [4.266, 1.364, 6.803], [8.49, 2.088, 7.172], [3.159, 6.142, 6.147], [2.283, 10.496, 5.831], [5.876, 9.694, 10.139], [10.197, 4.536, 11.046], [3.933, 2.651, 9.236], [9.056, 5.772, 13.861], [9.384, 10.019, 6.792], [2.674, 8.983, 6.345], [4.204, 9.258, 6.923], [2.622, 1.268, 6.815], [8.585, 3.684, 6.828], [8.774, 4.814, 8.009], [2.877, 6.382, 7.734], [2.632, 1.797, 9.727], [6.706, 0.15, 6.596], [2.934, 7.616, 5.463], [1.292, 8.655, 7.177], [2.249, 2.29, 15.053], [8.154, 0.487, 7.323], [1.854, 2.555, 6.237], [8.206, 4.809, 16.196], [3.246, 5.013, 9.803], [10.597, 0.824, 17.281], [5.558, 4.09, 10.757], [9.471, 7.399, 7.395], [5.56, 3.431, 12.213], [7.084, 4.106, 6.238], [8.137, 3.244, 14.26], [1.68, 3.753, 14.592], [5.527, 10.602, 11.431], [4.35, 2.352, 12.382], [10.009, 3.853, 5.982], [5.543, 4.683, 8.385], [6.181, 7.637, 14.135], [0.628, 7.501, 14.067], [9.045, 4.472, 14.821], [6.332, 0.924, 14.333], [4.134, 0.774, 12.041], [2.164, 1.002, 8.375], [7.484, 1.892, 13.667], [2.068, 5.464, 8.798], [10.203, 2.152, 12.182], [3.626, 10.533, 13.34], [10.0, 7.075, 11.745], [8.352, 6.4, 8.027], [6.032, 5.204, 6.911], [10.206, 9.215, 9.168], [9.817, 3.807, 21.664], [2.311, 10.667, 21.045], [7.534, 3.425, 18.409], [5.263, 4.42, 18.342], [7.876, 9.53, 16.176], [2.699, 10.743, 17.695], [3.754, 9.068, 21.494], [10.792, 9.022, 18.832], [8.05, 5.24, 19.781], [9.127, 2.104, 17.902], [10.396, 9.151, 23.308], [6.315, 4.145, 20.169], [2.342, 2.072, 22.97], [3.523, 2.031, 21.307], [7.174, 9.305, 14.36], [5.487, 6.18, 20.469], [6.406, 3.626, 16.798], [4.571, 3.849, 21.46], [9.129, 1.888, 21.459], [1.104, 10.899, 19.171], [8.71, 8.424, 13.572], [7.253, 5.223, 22.204], [6.325, 0.598, 20.394], [2.65, 3.851, 17.602], [10.208, 7.501, 21.423], [7.655, 8.214, 23.235], [6.379, 7.087, 22.283], [3.382, 7.678, 13.677], [10.322, 10.642, 21.168], [1.947, 4.023, 21.17], [2.423, 9.119, 23.124], [7.246, 2.492, 20.933], [5.664, 9.71, 18.608], [1.068, 7.394, 22.884], [2.165, 7.283, 21.185], [10.214, 2.02, 19.663], [6.32, 7.729, 19.283], [2.803, 5.608, 19.405], [2.334, 5.498, 23.193], [4.844, 6.239, 14.297], [5.228, 5.098, 15.919], [10.238, 3.848, 17.841], [6.552, 10.858, 17.066], [4.866, 7.208, 18.081], [9.162, 5.711, 21.425], [7.88, 7.364, 18.117], [1.382, 3.971, 19.128], [10.168, 6.856, 16.973], [1.414, 7.378, 19.262], [3.466, 5.644, 21.484], [0.954, 3.856, 22.864], [7.795, 0.627, 18.775], [8.824, 9.01, 21.83], [10.338, 1.89, 23.152], [3.795, 8.941, 17.468], [10.608, 5.751, 19.541], [2.491, 9.165, 15.425], [7.822, 10.804, 21.828], [3.773, 5.575, 17.413], [10.358, 5.681, 23.205], [10.574, 3.974, 15.052], [5.839, 8.859, 21.046], [7.865, 7.541, 20.79], [3.142, 8.746, 19.498], [4.384, 7.234, 22.545], [4.75, 0.491, 21.732], [5.383, 4.636, 13.238], [7.748, 1.916, 16.417], [9.035, 5.561, 18.014], [2.326, 2.149, 19.538], [5.034, 1.946, 19.61], [1.13, 10.74, 22.758], [3.293, 8.166, 14.947], [2.438, 8.468, 11.246], [2.457, 5.114, 15.134], [1.174, 6.645, 15.755], [5.146, 1.994, 16.659], [3.554, 8.447, 10.731], [3.688, 2.11, 18.052], [2.268, 7.184, 17.45], [4.745, 8.431, 10.213], [4.343, 0.982, 14.972], [1.369, 0.571, 15.683], [1.888, 8.986, 13.197], [6.896, 2.515, 12.292], [4.016, 7.413, 15.85], [8.566, 0.678, 13.509], [5.075, 9.873, 16.054], [9.273, 8.582, 17.415]]}, "run_times": ["melt and quench of 2 cells with the learned potential PET-MAD, 64 runs (161 atoms): 2,740 to 5,607 s each on 4 vCPUs (AMD EPYC, Intel Xeon).", "r²SCAN relaxation, 128 runs (161 atoms): 110 to 922 s each on 16 vCPUs (AMD EPYC, Intel Xeon).", "HSE06 single point, 4 runs (161 atoms): 529 to 701 s each on 16 vCPUs (AMD EPYC, Intel Xeon)."]}